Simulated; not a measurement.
{"formula": "CeBeH5", "space_group": "Imm2", "property": "optical response and colour of a metal", "method": {"name": "r²SCAN", "program": "dft", "known_error": "In our tests on 21 metals, its reflectance near 633 nm missed the measured one by 4 percentage points in the median, but by 19 to 28 in copper, TiN and AuAl₂, and in an earlier test by 38 in VN."}, "notes": ["The spectrum is that of independent particles, without local fields or spin–orbit coupling. The free electrons' damping isn't calculated, but taken as 0.1 eV. The transitions between bands are smeared by 0.1 eV, and their lifetimes, which would smooth peaks and dips, are left out.", "A reflectance is a flat surface's at normal incidence, and the colour is that of its mirror reflection in daylight. They and ε are means over polarisations. The film is free-standing and has that mean ε, and the sunlight is AM1.5G. The sphere is far smaller than the wavelength, and a value for a range is a mean over photon energy.", "These are the figures of the magnetic order that is given, and can change much with that order. The plasma energy and colour can be far off if the moments are false. Correlation, which makes the electrons of a narrow f band heavier, is left out, so the real plasma energies are probably lower. r²SCAN misplaces the f levels of Ce, so the transitions from or to them are unreliable.", "The lowest plasmon is taken as the first energy at which ε₁ rises through zero with an ε₂ under 2, or under 5 if that zero is sharp. The strongest peak of energy loss can lie far higher. Over 8 eV ε₁ often grazes zero, so the plasmon can be many eV wide, and another zero could have counted. Its energy hasn't been tested against measurement.", "The remaining notes are on the crystal's structure and ground state.", "r²SCAN leaves the 4f electron of trivalent Ce at the Fermi level, which can make an insulator a metal. A partly filled 4f shell has several states in r²SCAN, and a calculation can end in one that is up to 0.1 eV per atom above the lowest.", "r²SCAN can give a metal moments that are too large, or that the real one lacks, and can choose the wrong order."], "caution": "The crystal's structure or ground state is in some doubt; see the notes after the results.", "values": {"unscreened_plasma_energy_of_free_electrons_eV": 1.2, "least_unscreened_plasma_energy_over_polarisations_eV": 1.08, "polarisation_of_plasmon_and_onset": "along b", "lowest_plasmon_eV": 15.35, "interband_onset_eV": null, "reflectance_percent": {"450 nm": 24, "550 nm": 22, "633 nm": 22, "650 nm": 22}, "permittivity_at_633_nm": {"ε1": 6.8, "ε2": 3.0}, "interband_ε2": {"0.5 eV": 2.6, "0.75 eV": 4.2, "1 eV": 3.8, "1.25 eV": 3.6, "1.5 eV": 3.1, "2 eV": 3.0, "3 eV": 3.2, "5 eV": 8.0}, "colour_CIELAB": {"L*": 54, "a*": 1, "b*": -2, "C*": 3}, "sunlight_absorbed_by_an_opaque_piece_percent": 77, "daylight_through_a_10_nm_film_percent": 70, "width_of_hyperbolic_range_eV": 0.0, "absorption_of_a_small_sphere_in_water_um2_per_um3": {"400 to 700 nm": 6.2, "700 to 1350 nm": 4.3}, "mean_interband_ε2_from_800_to_2500_nm": 3.7}, "structure": {"cell": {"a": 4.664, "b": 6.418, "c": 3.823}, "sites": [["Ce", "2a", 0, 0, 0], ["Be", "2b", 0, 0.5, 0.0487], ["H", "2b", 0, 0.5, 0.4361], ["H", "8e", 0.2388, 0.3397, 0.9919]], "relaxed_in": "r²SCAN", "starting_structure": "a guess, made by putting other elements into another crystal's structure, and relaxing or resizing it with learned potentials"}, "ground_state": {"method": "r²SCAN", "program": "dft", "energy_above_hull_meV_per_atom": 3, "magnetic_order": "ferromagnetic", "kind_of_order_is_decided_in_this_method": false}, "notes_on_the_results": {"notes": ["The free electrons' plasma energy is 1.20 eV (1.2 along a, 1.3 along b and 1.1 along c). The plasmon is given for light polarised along b, where the crystal conducts best. That polarisation's ε₁ first rises through zero at 0.40 eV, but with an ε₂ of 6.9 that is too damped to count as a plasmon. The lowest zero that is sharp, or has little loss, is the plasmon at 15.35 eV.", "Up to 8 eV, the mean ε₂ of the transitions between bands has local peaks of 4.4 at 0.8 eV and 8.1 at 4.3 eV. For light polarised along b, the ε₂ of the transitions between bands is already over 1 at 0.3 eV, the lowest energy that is looked at, so no onset is given. A clear window, in which it stays under 1 just above the plasmon, is looked for only where the plasmon lies under 5 eV.", "The absorption of a small sphere of it in water has no strong, clear peak between 0.5 and 5 eV, but rises to 34 μm² per μm³ by 5 eV. The sphere's plasmon needs ε₁ near −3.5 and a small ε₂.", "From 6.29 eV to 7.11 eV, ε₁ is negative for one polarisation and positive for another, and that is the widest of several such stretches. But to count as hyperbolic it has to be larger in size than ε₂ in both, and no such range is 0.05 eV wide. Within that stretch it comes nearest at 6.44 eV, where ε is 1.0 + 7.5i along a, −0.11 + 5.3i along b and 0.04 + 5.7i along c.", "The remaining notes are on the crystal's structure and ground state.", "The magnetic order is undecided, since the lowest states are too close to rank with confidence."]}, "run_times": {"this_property": ["r²SCAN single point with independent-particle optics (7 atoms, 2,048 k-points, 34 empty bands, k·p interpolation between the k-points, spin-polarised): 3.0 min on 16 vCPUs (Intel Xeon)."]}}